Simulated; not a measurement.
{"material": "amorphous Zn₇₆Mg₂₄ oxide", "nominal_atomic_percent": {"Mg": 12.0, "O": 50.0, "Zn": 38.0}, "how_its_cells_were_made": "The learned potential PET-MAD-S 1.6 cooled 6 melts of about 100 atoms (starting temperature 2200 to 2700 K) at 49 to 58 K/ps, with its pressure corrected to DFT's, to 45% of their starting temperature, and then to 300 K in a few ps. VASP, in r²SCAN+rVV10 without spin, then relaxed each glass's atoms and volume at 0 K. Springs kept the hot anions from pairing. So fast a quench leaves more disorder than a real glass has, and the composition may really crystallise or unmix.", "cell": "Number 1 of 6. One cell's values scatter about the glass's.", "atoms_in_the_cell": {"Mg": 12, "O": 50, "Zn": 38}, "structure": {"method": "A learned potential's quench, last relaxed in r²SCAN+rVV10 by our DFT code.", "cubic_cell_side_angstrom": 10.594, "positions_angstrom": {"Mg": [[7.21, 7.47, 10.48], [1.09, 6.33, 2.84], [1.79, 8.38, 0.73], [4.83, 6.44, 8.56], [0.41, 9.16, 6.62], [1.83, 6.37, 9.22], [10.02, 8.24, 9.17], [4.85, 8.99, 0.03], [6.7, 4.4, 0.02], [0.75, 3.55, 8.43], [5.14, 2.82, 1.9], [9.21, 3.57, 5.94]], "O": [[2.54, 8.58, 4.54], [4.93, 5.03, 10.04], [4.23, 2.0, 0.32], [2.92, 6.66, 2.07], [3.79, 0.93, 4.12], [4.08, 10.2, 9.16], [9.17, 10.47, 2.4], [9.42, 2.14, 7.24], [2.19, 10.09, 7.0], [6.15, 7.92, 8.86], [6.18, 1.4, 2.88], [3.31, 7.53, 9.83], [3.87, 7.31, 7.03], [10.04, 3.84, 9.84], [1.43, 1.78, 8.12], [9.36, 1.07, 10.26], [4.42, 2.45, 8.1], [7.0, 0.32, 8.38], [7.62, 0.34, 5.31], [6.9, 3.02, 9.28], [1.23, 7.5, 7.64], [5.65, 7.45, 1.03], [5.06, 10.29, 6.23], [8.0, 5.77, 0.23], [0.49, 7.07, 10.38], [1.06, 2.19, 1.83], [6.87, 3.96, 2.0], [1.26, 10.25, 10.59], [5.45, 8.93, 3.53], [1.26, 2.57, 4.77], [0.58, 8.2, 2.35], [0.31, 4.53, 6.82], [10.5, 4.84, 2.23], [7.08, 7.78, 5.85], [6.0, 5.43, 7.23], [6.28, 10.43, 0.42], [8.49, 5.29, 5.42], [10.38, 7.71, 5.32], [3.63, 3.64, 2.71], [8.71, 8.66, 0.01], [9.1, 6.72, 8.28], [2.12, 5.79, 4.54], [6.38, 3.06, 5.53], [8.25, 7.12, 2.83], [5.4, 6.07, 4.15], [3.52, 9.59, 1.47], [9.06, 2.61, 4.17], [2.04, 4.45, 9.69], [0.14, 10.53, 5.15], [9.82, 9.81, 8.0]], "Zn": [[8.63, 7.13, 4.74], [0.84, 3.81, 0.65], [10.55, 0.69, 1.18], [3.28, 10.15, 5.39], [0.29, 0.5, 9.04], [5.21, 7.15, 5.75], [5.99, 3.46, 7.55], [3.23, 0.98, 7.88], [2.57, 2.18, 3.31], [2.99, 0.51, 0.23], [10.24, 6.34, 6.76], [7.27, 2.92, 3.62], [7.38, 6.85, 7.56], [9.17, 0.62, 4.24], [6.59, 4.99, 5.31], [4.77, 0.0, 2.66], [8.52, 5.28, 2.05], [2.25, 7.17, 5.9], [3.75, 5.32, 3.47], [0.69, 1.42, 6.31], [8.01, 10.29, 9.88], [9.34, 8.47, 1.8], [3.63, 8.25, 2.99], [4.13, 6.23, 0.68], [9.68, 5.72, 9.94], [8.74, 2.55, 9.15], [5.58, 1.34, 5.22], [8.43, 0.44, 7.07], [0.69, 9.09, 4.0], [5.7, 1.35, 9.59], [1.55, 4.28, 5.41], [6.31, 7.29, 2.81], [6.5, 9.45, 5.07], [2.97, 8.73, 8.21], [3.72, 3.48, 9.65], [7.42, 0.32, 1.84], [5.69, 9.59, 7.91], [10.59, 3.13, 3.21]]}}, "density": {"method": "The volume that VASP's r²SCAN+rVV10 gave after the learned potential's quench.", "known_error": "It was 4% from the measured density (root mean square) in 45 oxide glasses and dense films.", "g_per_cm3": 4.99}, "thermal_conductivity": {"method": "Calculated by the harmonic theory of Allen and Feldman, in r²SCAN+rVV10 without spin, by our plane-wave PAW DFT code. That relaxed the cell's atoms again at its volume, to 0.003 eV/Å, and found its force constants by perturbation theory, at 500 eV and Γ. They were interpolated to 4×4×4 wavevectors, with the long-ranged forces of the Born charges. A mode's diffusivity sums its couplings to the others by the heat flux, and we gave that sum's delta function a Gaussian's standard deviation of 1 meV, which is four spacings of the lower half of the modes. The modes have Bose–Einstein statistics, and the structure is frozen at every temperature. Anharmonicity, the long free paths of sound waves, any electrons' heat and a film's interfaces are left out.", "known_error": "It usually reads low, and it failed its check on films. For about 55 bulk oxide glasses at room temperature, it gave a median 0.8 of the measured value, and 0.65 to 1.1 for eight in ten. About a quarter of those were measured as diffusivities, which we multiplied by our own heat capacities. For 19 oxide and nitride films the median was 0.8 too, but that range was 0.5 to 1.6, and it predicted the changes between one laboratory's films no better than assuming none. In–Zn and In–Ga–Zn oxides read 0.45 to 0.75, and no oxide of Hf or Zr could be checked. Other temperatures are nearly unchecked, and the cold values can be much lower still, as Si₃N₄'s was at 100 K.", "cautions": ["Some of these results are doubtful; see the notes after them."], "at_300_k_w_per_m_k": 0.868, "along_x_y_and_z_at_300_k_w_per_m_k": [0.897, 0.877, 0.828], "by_temperature_w_per_m_k": {"100 K": 0.499, "150 K": 0.651, "200 K": 0.752, "250 K": 0.821, "300 K": 0.868, "400 K": 0.924, "500 K": 0.954, "600 K": 0.971}, "notes_on_the_results": {"cautions": ["In this cell, the Bragg reflections are near or over our limit for a glass, so there may be some crystalline order."]}}, "dielectric_response": {"method": "Perturbation theory in r²SCAN+rVV10 by our DFT code, on a shifted 2×2×2 mesh, with the ions' part from the harmonic modes at Γ. One soft mode can dominate that part in a cell.", "known_error": "These weren't themselves checked against measurements. In 356 oxide cells both constants were a median 2% above those of a method in VASP, whose static constant erred by about 25% against measured oxides. That one was 1.6 to 1.8 times too high for five of nine films with much La or Zr, and only 0.4 to 0.6 of the four highest measured constants, those of Nb₂O₅, SrTa₂O₆, LaLuO₃ and a bismuth borate.", "electronic_dielectric_constant": 3.94, "static_dielectric_constant": 12.8, "mean_born_charges_e": {"Mg": 2.0, "O": -2.03, "Zn": 2.04}}, "run_times": ["r²SCAN+rVV10 relaxation, perturbation theory with a field and Allen–Feldman sums in our DFT code (100 atoms): 568 s on 16 vCPUs (AMD EPYC)."]}